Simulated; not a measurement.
{"formula": "ScZrN2", "space_group": "P4/mmm", "property": "electric field gradients and quadrupole couplings", "method": {"name": "r²SCAN", "program": "dft", "known_error": "In our tests on 74 crystals, 83 quadrupole couplings of various elements lay typically 10% from the measured ones, and within 25% four times in five, though small ones can be far off."}, "notes": ["The gradients are for atoms at rest. Vzz is the tensor's principal value of largest size. A coupling is the size of eQVzz/h, for the isotope's tabulated quadrupole moment Q (Stone, IAEA, INDC(NDS)-0833, 2021). A site's number counts its element's sites in the structure's order."], "caution": "Some of these results are doubtful; see the notes after them.", "structure": {"cell": {"a": 3.213, "c": 4.532}, "sites": [["Sc", "1a", 0, 0, 0], ["Zr", "1d", 0.5, 0.5, 0.5], ["N", "1b", 0, 0, 0.5], ["N", "1c", 0.5, 0.5, 0]], "relaxed_in": "r²SCAN", "starting_structure": "a calculated one, made by putting other elements into a structure from the Materials Project or the Crystallography Open Database and relaxing it with the learned potential PET-OMat"}, "values": {"sites": {"Sc": {"Vzz_1e21_V_per_m2": 0.05, "asymmetry": 0.0, "Vzz_axis": "along c (towards a neighbouring N)", "isotope": "45Sc", "quadrupole_coupling_size_MHz": 0.241, "highest_NQR_line_MHz": 0.052}, "Zr": {"Vzz_1e21_V_per_m2": -0.85, "asymmetry": 0.0, "isotope": "91Zr", "quadrupole_coupling_size_MHz": 3.63, "highest_NQR_line_MHz": 1.09}, "N1": {"Vzz_1e21_V_per_m2": 0.36, "asymmetry": 0.0, "isotope": "14N", "quadrupole_coupling_size_MHz": 0.18, "highest_NQR_line_MHz": 0.135}, "N2": {"Vzz_1e21_V_per_m2": -0.52, "asymmetry": 0.0, "isotope": "14N", "quadrupole_coupling_size_MHz": 0.257, "highest_NQR_line_MHz": 0.193}}}, "ground_state": {"method": "r²SCAN", "program": "dft", "energy_above_hull_meV_per_atom": 0, "magnetic_order": "none"}, "notes_on_the_results": {"notes": ["At Zr, N1 and N2, a coarser mesh of k-points may change the gradient by up to a quarter, or by 0.04 × 10²¹ V/m² where it is small."]}, "run_times": {"this_property": ["r²SCAN single point with electric field gradients (4 atoms, 21,250 k-points): 11 s on 16 vCPUs (AMD EPYC).", "r²SCAN single point with electric field gradients (4 atoms, 8,112 k-points): 15 s on 4 vCPUs (AMD EPYC).", "Together these used 3.9 vCPU-minutes."]}}